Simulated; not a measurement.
{"formula": "Ba2Pt4Zn3Ga", "space_group": "P-4m2", "property": "orbital make-up of the electronic states", "method": {"name": "r²SCAN, with Löwdin's projections of the states", "program": "our DFT code", "known_error": "In our tests on 61 crystals, our DFT code and VASP agreed within 0.05 eV on a centre and 1 point on a share nine times in ten, but another choice of orbitals often changes a share by 10 to 60% of itself, and typically moves a centre by 0.1 eV, or by 0.3 for an early metal's d and 0.7 for a metal's p."}, "notes": ["Our DFT code projects the states on free atoms' orbitals, made orthogonal by Löwdin's method, and our own script averages over energy, so counts and shares are approximate.", "A shell's centre is the mean energy of the middle 80% of its filled states, over all its element's atoms, and its marks are the means around their 10% and 90% points. Its count includes its share of the bonds, so a formally empty shell has one too.", "In our tests against measurement (in arXiv:1505.05245 and arXiv:2007.11150), r²SCAN put the d states of Zn and Cd 1.6 to 3.2 eV too high.", "Energies are from the Fermi level, and states are counted down to −12 eV, or −17 for Ba 5p, Zn 3d, Ga 4s and Ga 4p. A shell may have gaps between its marks, so its centre is a mean and needn't be a level. Weight in a distant band can pull a mark far out, and the centre too.", "Densities of states are of both spins, and are converged to about 5%, except beside narrow peaks and in dips. Those at the Fermi level are averaged over about 0.1 eV, so beside a steep edge they take in its tail.", "The rest of the states lies in shells that aren't named, such as most elements' outer s, or in no orbital, as between the atoms. Most metals' empty p shells aren't projected on, so their neighbours' counts and shares take in part of that weight.", "The empty d shell of Ba is projected on for the shares, and not for the counts.", "The d shell of Ba is wide enough to take in part of the neighbours' states, so its weight at the Fermi level can be too high.", "These states are calculated without spin–orbit coupling, which would split Ba 5p and Pt 5d."], "structure": {"cell": {"a": 4.433, "c": 10.526}, "sites": [["Ba", "2g", 0, 0.5, 0.2427], ["Pt", "1a", 0, 0, 0], ["Pt", "1b", 0.5, 0.5, 0], ["Pt", "2g", 0, 0.5, 0.6236], ["Zn", "1c", 0.5, 0.5, 0.5], ["Zn", "2g", 0, 0.5, 0.8738], ["Ga", "1d", 0, 0, 0.5]], "relaxed_in": "r²SCAN", "starting_structure": "a calculated one from the Alexandria database"}, "values": {"filled_shells": {"Ba 5p": {"electrons_per_atom": 6.0, "centre_eV": -13.32, "lower_mark_eV": -13.5, "upper_mark_eV": -12.3}, "Pt 5d": {"electrons_per_atom": 9.3, "centre_eV": -3.11, "lower_mark_eV": -4.8, "upper_mark_eV": -2.0}, "Zn 3d": {"electrons_per_atom": 10.0, "centre_eV": -7.29, "lower_mark_eV": -7.5, "upper_mark_eV": -6.8}, "Ga 4s": {"electrons_per_atom": 1.5, "centre_eV": -6.32, "lower_mark_eV": -8.5, "upper_mark_eV": -1.2}, "Ga 4p": {"electrons_per_atom": 2.4, "centre_eV": -3.47, "lower_mark_eV": -7.4, "upper_mark_eV": -0.3}}, "states_at_the_fermi_level_per_eV_per_atom": 0.42, "mean_states_per_eV_per_atom_in_ranges_from_the_fermi_level": {"−1.5 to 0 eV": 0.33, "−0.3 to 0 eV": 0.35, "0 to 0.3 eV": 0.43, "0 to 1.5 eV": 0.49}, "shares_at_the_fermi_level_percent": {"Pt 5d": 24, "Ba 5d": 22, "Ga 4p": 16, "Ga 4s": 2, "Zn 3d": 1, "the rest": 36}, "states_at_the_fermi_level_per_eV_per_atom_of_its_element": {"Ba 5d": 0.47, "Pt 5d": 0.25, "Zn 3d": 0.007, "Ga 4s": 0.068, "Ga 4p": 0.66}}, "ground_state": {"method": "r²SCAN", "program": "our DFT code", "energy_above_hull_meV_per_atom": 45, "magnetic_order": "none"}, "notes_on_the_results": {"notes": ["Within 1.5 eV of the Fermi level the density of states, per eV and atom and averaged over about 0.1 eV, is highest (0.57) at +1.25 eV. Within 1.5 eV of the Fermi level it is lowest (0.23) at −0.60 eV."]}, "run_times": {"this_property": ["Our DFT code, r²SCAN single point with density of states, 2 runs (10 atoms, 256 k-points, 1,575-point k-mesh for the density of states): 38 to 46 s each on 16 vCPUs (AMD EPYC).", "Of these, the runs added for the analysis of the shells (methods run: r²SCAN) used 10 vCPU-minutes.", "Of these, the runs added for the analysis of the Fermi level (methods run: r²SCAN) used 12 vCPU-minutes.", "A calculation may also rest on runs that weren't added for it."]}}